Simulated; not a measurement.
{"series": "H₂ molecules in amorphous In–Ga–Zn oxide (In:Ga:Zn = 5:1:6)", "what_changes": "the site", "about": "These values are gathered from the members' own records, and the series may have further members that aren't given here. A pair of members is compared in the methods that have both. The methods disagree on it if two put it in opposite orders, each by more than any stated margin, and it's otherwise too close to tell if one is within that margin. Signs are counted likewise. A percentage is null where the mean size is within the margin. Agreement between methods doesn't show that they're right.", "quantities": [{"quantity": "the formation energy at charge 0, where H₂ stays whole, in eV", "methods_and_checks": ["Plane-wave PAW DFT, in periodic amorphous cells of about 72 metal atoms that a learned potential quenched and r²SCAN relaxed. r²SCAN found the structures, and the hybrids are single points there. DD-PBE0 has 1/ε∞ of exact exchange, and HISS is a double range-separated hybrid. \"HSE06, relaxed\" is no single point, but has each structure converged again in HSE06. At each charge DFT relaxed starting structures about the site, and for a full shell that stayed there a learned potential proposed more. The lowest form at the site was taken, which needn't be the lowest in the cell. Where hops were searched, it then settled, step by step, into any lower minimum that it reaches with its electrons kept, either over less than 0.2 eV or, if that minimum is no hop away, by a way no higher than its lowest hop. Values are for the settled form unless they say otherwise. Only intact H₂ was searched, and a split pair may lie lower. Its turning is treated as a harmonic vibration, which is crude in a wide void. A formation energy has the Fermi level at the conduction edge, counts O from ½O₂ and H from ½H₂ at rest, and has Kumagai and Oba's correction for a charge's images. A level (q/q′) is the Fermi level at which those charges tie. Levels are counted from the same method's conduction edge in the perfect cell, with its atoms at rest, so a negative one is in the gap and a positive one in the band. A site that has no such form, as one that traps nothing, has no value. From each method's conduction edge, 29 levels lay on average 0.57 eV higher in r²SCAN than in the RPA with G₀W₀'s edge, and 0.40 higher in HSE06 (19 and 14% of G₀W₀'s gap). DD-PBE0's and HISS's differed from the RPA's by 2 and 5% of it (root mean squares), though their gaps are 17% wider. In a larger sample r²SCAN's offset from the RPA was about 60% greater in Ga₂O₃ than in In-rich films, and HSE06's 35% (from seven and eight levels), so both probably understate a fall in levels with Ga. Shallow forms may ionise in a larger cell, and are commonest in films with little Ga. We found no measured energy of H₂ in such a film, so that is unchecked. In crystalline ZnO, r²SCAN's harmonic H–H stretch was 1.4% under the one that measured lines imply."], "members": [{"member": "cell 1, site 138", "r²SCAN": 0.33, "HSE06": 0.46, "DD-PBE0": 0.45, "HISS": 0.43, "HSE06, relaxed": 0.47}, {"member": "cell 2, site 90", "r²SCAN": 0.07, "HSE06": 0.18, "DD-PBE0": 0.17, "HISS": 0.11, "HSE06, relaxed": 0.18}, {"member": "cell 3, site 86", "r²SCAN": 0.3, "HSE06": 0.41, "DD-PBE0": 0.39, "HISS": 0.33, "HSE06, relaxed": 0.41}, {"member": "cell 4, site 74", "r²SCAN": 0.14, "HSE06": 0.26, "DD-PBE0": 0.24, "HISS": 0.18, "HSE06, relaxed": 0.26}, {"member": "cell 5, site 151", "r²SCAN": -0.01, "HSE06": 0.11, "DD-PBE0": 0.1, "HISS": 0.07, "HSE06, relaxed": 0.12}, {"member": "cell 6, site 85", "r²SCAN": 0.11, "HSE06": 0.22, "DD-PBE0": 0.21, "HISS": 0.14, "HSE06, relaxed": 0.22}], "agreement": {"margin": 0.05, "all methods": {"on_each_member's_sign": {"agree": 5, "disagree": 0, "too_close_to_tell": 1}, "on_each_pair's_order": {"agree": 11, "disagree": 0, "too_close_to_tell": 4}}, "HSE06 against r²SCAN": {"on_each_member's_sign": {"agree": 5, "disagree": 0, "too_close_to_tell": 1}, "on_each_pair's_order": {"agree": 12, "disagree": 0, "too_close_to_tell": 3}, "mean_difference": 0.117, "mean_absolute_difference_as_percent_of_the_mean_size": 72.9, "mean_absolute_difference_in_changes_between_members_as_percent_of_their_mean_size": 5.8}, "DD-PBE0 against r²SCAN": {"on_each_member's_sign": {"agree": 5, "disagree": 0, "too_close_to_tell": 1}, "on_each_pair's_order": {"agree": 12, "disagree": 0, "too_close_to_tell": 3}, "mean_difference": 0.103, "mean_absolute_difference_as_percent_of_the_mean_size": 64.6, "mean_absolute_difference_in_changes_between_members_as_percent_of_their_mean_size": 7.4}, "HISS against r²SCAN": {"on_each_member's_sign": {"agree": 5, "disagree": 0, "too_close_to_tell": 1}, "on_each_pair's_order": {"agree": 11, "disagree": 0, "too_close_to_tell": 4}, "mean_difference": 0.0533, "mean_absolute_difference_as_percent_of_the_mean_size": 33.3, "mean_absolute_difference_in_changes_between_members_as_percent_of_their_mean_size": 20.7}, "HSE06, relaxed against r²SCAN": {"on_each_member's_sign": {"agree": 5, "disagree": 0, "too_close_to_tell": 1}, "on_each_pair's_order": {"agree": 12, "disagree": 0, "too_close_to_tell": 3}, "mean_difference": 0.12, "mean_absolute_difference_as_percent_of_the_mean_size": 75.0, "mean_absolute_difference_in_changes_between_members_as_percent_of_their_mean_size": 9.1}}}, {"quantity": "the barrier of the lowest hop found at charge 0 (from H₂ to one H on metal and a hydroxyl), in eV", "methods_and_checks": ["Plane-wave PAW DFT, in periodic amorphous cells of about 72 metal atoms that a learned potential quenched and r²SCAN relaxed. r²SCAN found the structures, and the hybrids are single points there. DD-PBE0 has 1/ε∞ of exact exchange, and HISS is a double range-separated hybrid. \"HSE06, relaxed\" is no single point, but has each structure converged again in HSE06. At each charge DFT relaxed starting structures about the site, and for a full shell that stayed there a learned potential proposed more. The lowest form at the site was taken, which needn't be the lowest in the cell. Where hops were searched, it then settled, step by step, into any lower minimum that it reaches with its electrons kept, either over less than 0.2 eV or, if that minimum is no hop away, by a way no higher than its lowest hop. Values are for the settled form unless they say otherwise. Only intact H₂ was searched, and a split pair may lie lower. Its turning is treated as a harmonic vibration, which is crude in a wide void. A hop moves an O or H by over 1.5 Å to another site, or changes what an H is bonded to. It keeps any trapped electrons at every minimum and saddle on its way, and in r²SCAN has a barrier back of at least 0.15 eV. Its barrier is r²SCAN's highest saddle over the start, with no zero-point energy or correction for images. Where it has several, those within 0.1 eV of that one were tested too, and some lower ones, as where its prefactor is large. Its rate adds the waiting time over any of them that lengthens the wait by a quarter or more in some method. An untested one may still be the slowest. A rate is along that one way, and counts no time in any minimum but the start. A hop's end may fall further. A single hop may be undone, so these aren't the activation energies of diffusion. A hop is a site's lowest of its sort in r²SCAN, even where the defect would sooner ionise. A site has no value where none of that sort was converged, and may have none where its search suggests a lower one, so those that have one needn't be typical. Nor has it one in a method in which the hop is shallow, with a filled level at its start or a counted saddle over the conduction edge or within 0.3 eV of it. Against the RPA at the same structures, 36 barriers of defects with H were on average 12% lower in r²SCAN, and 7 to 8% in HSE06 and DD-PBE0, while HISS's scattered by 12%. For 24 of bare vacancies, the root mean square difference was 5% in HSE06 and DD-PBE0, 10% in r²SCAN and 14% in HISS. Converged again in cells eight times as large, in r²SCAN at the lower cutoff, 61 barriers moved by 0.10 eV (root mean square; 12% of their mean), and most where the defect rearranges the film widely. Nine more had saddles whose filled level lay over r²SCAN's conduction edge or within 0.3 eV of it, and at least four of those ionised. Even with their electrons kept at the defect, the nine fell by 25% on average (17% in HSE06 at those structures), and two by over 75%. We found no measured barrier or rate that is known to be this defect's, so these values are unchecked. Models of films' anneals and transistors' drift that were built on like calculations have missed their tests against measurements."], "members": [{"member": "cell 1, site 138", "r²SCAN": 0.19, "HSE06": 0.22, "DD-PBE0": 0.22, "HISS": 0.3, "HSE06, relaxed": 0.23}, {"member": "cell 2, site 90", "r²SCAN": 0.35, "HSE06": 0.38, "DD-PBE0": 0.38, "HISS": 0.48, "HSE06, relaxed": 0.38}, {"member": "cell 3, site 86", "r²SCAN": 0.43, "HSE06": 0.45, "DD-PBE0": 0.46, "HISS": 0.58, "HSE06, relaxed": 0.44}, {"member": "cell 4, site 74", "r²SCAN": 0.44, "HSE06": 0.42, "DD-PBE0": 0.43, "HISS": 0.51, "HSE06, relaxed": 0.43}, {"member": "cell 5, site 151", "r²SCAN": 0.23, "HSE06": 0.25, "DD-PBE0": 0.26, "HISS": 0.37, "HSE06, relaxed": 0.25}, {"member": "cell 6, site 85", "r²SCAN": 0.89, "HSE06": 0.89, "DD-PBE0": 0.89, "HISS": 1.0, "HSE06, relaxed": 0.89}], "agreement": {"margin": 0.05, "all methods": {"on_each_member's_sign": {"agree": 6, "disagree": 0}, "on_each_pair's_order": {"agree": 12, "disagree": 0, "too_close_to_tell": 3}}, "HSE06 against r²SCAN": {"on_each_member's_sign": {"agree": 6, "disagree": 0}, "on_each_pair's_order": {"agree": 12, "disagree": 0, "too_close_to_tell": 3}, "mean_difference": 0.0133, "mean_absolute_difference_as_percent_of_the_mean_size": 4.7, "mean_absolute_difference_in_changes_between_members_as_percent_of_their_mean_size": 8.1}, "DD-PBE0 against r²SCAN": {"on_each_member's_sign": {"agree": 6, "disagree": 0}, "on_each_pair's_order": {"agree": 12, "disagree": 0, "too_close_to_tell": 3}, "mean_difference": 0.0183, "mean_absolute_difference_as_percent_of_the_mean_size": 5.1, "mean_absolute_difference_in_changes_between_members_as_percent_of_their_mean_size": 6.9}, "HISS against r²SCAN": {"on_each_member's_sign": {"agree": 6, "disagree": 0}, "on_each_pair's_order": {"agree": 12, "disagree": 0, "too_close_to_tell": 3}, "mean_difference": 0.118, "mean_absolute_difference_as_percent_of_the_mean_size": 28.1, "mean_absolute_difference_in_changes_between_members_as_percent_of_their_mean_size": 12.1}, "HSE06, relaxed against r²SCAN": {"on_each_member's_sign": {"agree": 6, "disagree": 0}, "on_each_pair's_order": {"agree": 12, "disagree": 0, "too_close_to_tell": 3}, "mean_difference": 0.015, "mean_absolute_difference_as_percent_of_the_mean_size": 4.3, "mean_absolute_difference_in_changes_between_members_as_percent_of_their_mean_size": 8.3}}}, {"quantity": "the barrier of the lowest hop found at charge 0 (H₂ moves to another place), in eV", "methods_and_checks": ["Plane-wave PAW DFT, in periodic amorphous cells of about 72 metal atoms that a learned potential quenched and r²SCAN relaxed. r²SCAN found the structures, and the hybrids are single points there. DD-PBE0 has 1/ε∞ of exact exchange, and HISS is a double range-separated hybrid. \"HSE06, relaxed\" is no single point, but has each structure converged again in HSE06. At each charge DFT relaxed starting structures about the site, and for a full shell that stayed there a learned potential proposed more. The lowest form at the site was taken, which needn't be the lowest in the cell. Where hops were searched, it then settled, step by step, into any lower minimum that it reaches with its electrons kept, either over less than 0.2 eV or, if that minimum is no hop away, by a way no higher than its lowest hop. Values are for the settled form unless they say otherwise. Only intact H₂ was searched, and a split pair may lie lower. Its turning is treated as a harmonic vibration, which is crude in a wide void. A hop moves an O or H by over 1.5 Å to another site, or changes what an H is bonded to. It keeps any trapped electrons at every minimum and saddle on its way, and in r²SCAN has a barrier back of at least 0.15 eV. Its barrier is r²SCAN's highest saddle over the start, with no zero-point energy or correction for images. Where it has several, those within 0.1 eV of that one were tested too, and some lower ones, as where its prefactor is large. Its rate adds the waiting time over any of them that lengthens the wait by a quarter or more in some method. An untested one may still be the slowest. A rate is along that one way, and counts no time in any minimum but the start. A hop's end may fall further. A single hop may be undone, so these aren't the activation energies of diffusion. A hop is a site's lowest of its sort in r²SCAN, even where the defect would sooner ionise. A site has no value where none of that sort was converged, and may have none where its search suggests a lower one, so those that have one needn't be typical. Nor has it one in a method in which the hop is shallow, with a filled level at its start or a counted saddle over the conduction edge or within 0.3 eV of it. Against the RPA at the same structures, 36 barriers of defects with H were on average 12% lower in r²SCAN, and 7 to 8% in HSE06 and DD-PBE0, while HISS's scattered by 12%. For 24 of bare vacancies, the root mean square difference was 5% in HSE06 and DD-PBE0, 10% in r²SCAN and 14% in HISS. Converged again in cells eight times as large, in r²SCAN at the lower cutoff, 61 barriers moved by 0.10 eV (root mean square; 12% of their mean), and most where the defect rearranges the film widely. Nine more had saddles whose filled level lay over r²SCAN's conduction edge or within 0.3 eV of it, and at least four of those ionised. Even with their electrons kept at the defect, the nine fell by 25% on average (17% in HSE06 at those structures), and two by over 75%. We found no measured barrier or rate that is known to be this defect's, so these values are unchecked. Models of films' anneals and transistors' drift that were built on like calculations have missed their tests against measurements."], "members": [{"member": "cell 1, site 138", "r²SCAN": 1.47, "HSE06": 1.37, "DD-PBE0": 1.37, "HISS": 1.33, "HSE06, relaxed": 1.34}, {"member": "cell 2, site 90", "r²SCAN": 0.62, "HSE06": 0.65, "DD-PBE0": 0.65, "HISS": 0.69, "HSE06, relaxed": 0.64}, {"member": "cell 3, site 86", "r²SCAN": 1.4, "HSE06": 1.5, "DD-PBE0": 1.51, "HISS": 1.64, "HSE06, relaxed": 1.49}, {"member": "cell 4, site 74", "r²SCAN": 1.13, "HSE06": 1.14, "DD-PBE0": 1.15, "HISS": 1.18, "HSE06, relaxed": 1.15}, {"member": "cell 5, site 151", "r²SCAN": 0.82, "HSE06": 0.79, "DD-PBE0": 0.79, "HISS": 0.76, "HSE06, relaxed": 0.79}, {"member": "cell 6, site 85", "r²SCAN": 0.88, "HSE06": 0.89, "DD-PBE0": 0.89, "HISS": 0.91, "HSE06, relaxed": 0.89}], "agreement": {"margin": 0.05, "all methods": {"on_each_member's_sign": {"agree": 6, "disagree": 0}, "on_each_pair's_order": {"agree": 14, "disagree": 1}}, "HSE06 against r²SCAN": {"on_each_member's_sign": {"agree": 6, "disagree": 0}, "on_each_pair's_order": {"agree": 14, "disagree": 1}, "mean_difference": 0.00333, "mean_absolute_difference_as_percent_of_the_mean_size": 4.4, "mean_absolute_difference_in_changes_between_members_as_percent_of_their_mean_size": 18.9}, "DD-PBE0 against r²SCAN": {"on_each_member's_sign": {"agree": 6, "disagree": 0}, "on_each_pair's_order": {"agree": 14, "disagree": 1}, "mean_difference": 0.00667, "mean_absolute_difference_as_percent_of_the_mean_size": 4.7, "mean_absolute_difference_in_changes_between_members_as_percent_of_their_mean_size": 19.9}, "HISS against r²SCAN": {"on_each_member's_sign": {"agree": 6, "disagree": 0}, "on_each_pair's_order": {"agree": 14, "disagree": 1}, "mean_difference": 0.0317, "mean_absolute_difference_as_percent_of_the_mean_size": 9.3, "mean_absolute_difference_in_changes_between_members_as_percent_of_their_mean_size": 37.0}, "HSE06, relaxed against r²SCAN": {"on_each_member's_sign": {"agree": 6, "disagree": 0}, "on_each_pair's_order": {"agree": 14, "disagree": 1}, "mean_difference": -0.00333, "mean_absolute_difference_as_percent_of_the_mean_size": 4.7, "mean_absolute_difference_in_changes_between_members_as_percent_of_their_mean_size": 20.2}}}]}